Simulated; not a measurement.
{"formula": "LuFeO3", "space_group": "Pnma", "property": "relaxed structure and ground state", "method": {"name": "PBE", "program": "dft", "in_general": "The crystal is relaxed with density functional theory in a plane-wave PAW code, using PBE, a GGA functional, with spin. DFT starts from a learned potential's guess (PET-MAD or PET-OMat) where that lies near the starting structure, and from the starting structure too where the guess goes far. A few collinear magnetic orders are tried wherever a moment survives, and the relaxation keeps the starting symmetry unless such an order lowers it. All this is at 0 K, for perfectly ordered crystals, without zero-point energy, spin–orbit coupling, a Hubbard U or long-range dispersion forces."}, "structure": {"cell": {"a": 5.601, "b": 7.632, "c": 5.212}, "sites": [["Lu", "4c", 0.0745, 0.25, 0.4765], ["Fe", "4a", 0, 0, 0], ["O", "4c", 0.4526, 0.25, 0.6248], ["O", "8d", 0.192, 0.5634, 0.6907]], "relaxed_in": "PBE", "starting_structure": "a measured one from the Crystallography Open Database", "before_relaxation": {"space_group": "Pnma", "cell": {"a": 5.547, "b": 7.565, "c": 5.213}, "sites": [["Lu", "4c", 0.0715, 0.25, 0.48], ["Fe", "4a", 0, 0, 0], ["O", "4c", 0.4539, 0.25, 0.6199], ["O", "8d", 0.1929, 0.5621, 0.6893]]}}, "values": {"volume_Å3_per_atom": 11.14, "density_g_per_cm3": 8.31, "formation_energy_eV_per_atom": -2.368, "band_gap_eV": 0.59, "least_direct_gap_eV": 0.59, "magnetic_order": "antiferromagnetic", "net_spin_moment_μB_per_formula_unit": 0.0, "largest_atomic_spin_moment_μB": 3.53}, "measured": ["Measured at an unlisted temperature: a = 5.547 Å, b = 7.565 Å and c = 5.213 Å (Marezio et al., Acta Crystallographica B 26, 2008, 1970; COD 2107090). The relaxed volume is 1.9% larger. In the measured cell, the relaxed fractional coordinates put every atom within 0.03 Å of its measured place."], "notes_on_the_results": {"notes": ["Relaxed LuFeO₃: space group Pnma, 20 atoms in the primitive cell, 11.14 Å³ per atom, 8.31 g/cm³", "Neighbours: Lu has 8 O at 2.19 to 2.72 Å [1 more O at 3.21 Å]. Fe has 6 O (2 at 2.00, 2 at 2.03 and 2 at 2.05 Å) [FeO₆ octahedron]. O1 has 2 Fe at 2.03 Å and 2 Lu at 2.19 and 2.25 Å. O2 has 2 Fe at 2.00 and 2.05 Å and 3 Lu (1 at 2.24, 1 at 2.44 and 1 at 2.72 Å). The shortest Lu–Fe distance is 3.06 Å, Lu–Lu 3.66 Å and Fe–Fe 3.82 Å.", "Formation energy: −2.368 eV per atom, from hcp Lu (space group P6_3/mmc), ferromagnetic bcc Fe (space group Im-3m) and O₂ molecules.", "Magnetism: antiferromagnetic, with no net moment. Spins are opposed in all of the Fe–Fe pairs at 3.82 Å and in none at 5.21 Å. The spins form alternating (110) layers, 2.3 Å apart. The pairs that O bridges at over 140° are Fe–O–Fe at 3.83 Å (142°), all opposed. The moments within atomic spheres, whose radii are about 0.4 of each atom's shortest bond and so grow with it, are Fe ±3.53 μB.", "This is the lowest state found from 30 collinear starts. On one structure close to the final one, rougher runs with fewer k-points give the states these energies in meV per Fe, by the share of Fe–Fe pairs that are opposed: this order (all at 3.82 Å and none at 5.21 Å), −257; 2/3 at 3.82 Å and none at 5.21 Å, −171; half at 3.82 Å and all at 5.21 Å, −104; 1/3 at 3.82 Å and all at 5.21 Å, −77; parallel, 0. With each relaxed and with the full k-points, this state lies 202 meV per Fe below parallel spins. The list leaves out further states, from −61 up. In the list, the states at −77 and 0 are metals.", "Band gap (PBE): 0.59 eV, direct, at the zone-boundary point k = (0, 0.5, 0.5). Here k is in the reciprocal axes of the conventional cell."]}, "run_times": {"this_calculation": ["PBE single point, 22 runs (20 atoms): from 13 s (54 k-points, spin-polarised) to 38 s (72 k-points, spin-polarised, light settings) on 4 vCPUs, summing to 10 min.", "PBE single point, 19 runs (spin-polarised): from 12 s (20 atoms, 90 k-points, light settings) to 36 s (40 atoms, 48 k-points, light settings) on 16 vCPUs (AMD EPYC), summing to 6.2 min.", "PBE relaxation, 4 runs (20 atoms, spin-polarised): from 18 s (180 k-points, 7 steps) to 65 s (200 k-points, 9 steps) on 16 vCPUs, summing to 2.3 min.", "PBE single point with band energies, 2 runs (20 atoms, 180 k-points, spin-polarised): 14 s (bands at 55 k-points) and 23 s (bands at 181 k-points) on 16 vCPUs (AMD EPYC).", "Together these used 3.1 vCPU-hours."]}}